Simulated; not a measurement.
{"step": "Ti(NH2)Cl2* → TiCl2* + NH2*", "face": "TiN(100)", "about": "Part of a network of reactions for the thermal atomic layer deposition of TiN on itself. The slab was cut from the crystal at rev-vdW-DF2's lattice (a = 4.230 Å), and is 6.4 Å thick, with its lowest 50% of atoms held and N and Ti outermost. In rev-vdW-DF2 it had the lowest surface energy of 6 endings with the film's own formula, of 6 low-index faces that aren't polar, each in its smallest cell. In rev-vdW-DF2's tests of this slab with Cl, CO and an adatom, a finer k-mesh than the energies' moved an energy of adsorption by up to 0.03 eV (1.4%), a wider cell (where the site was the same) by 0.010 eV (0.5%), and more held layers by 0.12 eV (6.2%), where the percentages are of those energies' mean size. Its low work function can bring the program's warning of density in the vacuum, but 7.5 Å more vacuum moved the energies of NH₃, NH₂ and Br by under 0.001 eV (0.1% of their binding). Vibrations are taken on a rigid slab, so by the reduced mass the stretch of a bond to one of its N, other than H's, can be a quarter or more too low.", "method": "Plane-wave PAW DFT in our DFT code. rev-vdW-DF2 made the structures and vibrations, from starts that learned potentials proposed, and r²SCAN+rVV10, optB88-vdW and RPBE are single points on those structures. optB88-vdW is close kin to rev-vdW-DF2, so their agreement shows little, and RPBE has no dispersion, so it binds large fragments too weakly. A star marks what is adsorbed. Each fragment is alone in its cell on a clean face, where a film that grows is crowded and rough. Energies are electronic, with no zero-point energy unless they say so. The slab is Ti48N48, with its lowest 48 atoms held, in a cell of 1.07 nm² by 22.5 Å, with a dipole correction. Its k-mesh is 2×2 shifted for structures and 3×3 for energies, which are extrapolated from a Gaussian smearing of 0.2 eV. Each energy had a search for lower electronic states. rev-vdW-DF2's also tested for a magnet, and the other methods have spin only where it found one. Wavenumbers are with the slab held still, so by the reduced mass the stretch of a bond to one of its atoms is too low, by up to about half where that atom is much the lighter. Reactants and products are each at their lowest found, and apart, from runs that aren't among those timed here. Atoms count as bonded within 1.22 times the sum of their covalent radii plus 0.1 Å, and hollows of different stacking aren't told apart.", "search": "The learned potential PET-MAD began 18 scans and 40 guesses with the bonds half made, and refined the lowest, which it also tried at 24 other places. Another learned potential climbed from 32 copies of the lowest tops. DFT tried 1 of the lowest paths, and a lower one may exist. Moves between sites and conformers are taken to be faster than the step. One calculator jumped between all these structures, which is the likely cause of any warning on its trajectory's energy.", "known_errors": ["Against 15 barriers of small molecules on Ru, Rh, Ir and NiAl, derived from measurements (three are those of functionals that match molecular beams, one of them RPBE), the mean absolute error was 0.41 eV (46% of the mean size) in rev-vdW-DF2, 0.50 (55%) in r²SCAN+rVV10, 0.35 (39%) in optB88-vdW and 0.16 (18%) in RPBE. On average rev-vdW-DF2 put the 7 from the gas 0.56 eV (77%) too low, the 5 splittings on the surface 0.29 eV (31%) too low and the 3 recombinations 0.28 eV (22%) too high. In rev-vdW-DF2, 29 differences between them of over 0.2 eV (0.87 on average) were 58% off, and 86% had the right sign. So rev-vdW-DF2 missed our pass mark (0.2 eV and 25%, with differences under 50% off and 85% right in sign). RPBE met it. Trends between faces are barely tested. No measured case had a halogen, a precursor or a large ligand, or was on Mo or a silicide.", "In all 26 whole reactions that were checked against tabulated enthalpies (of metal halides, carbonyls and RuO₄), all four methods put the way from the gaseous precursor to the film too far uphill, by a mean 1.6 to 1.9 eV a molecule (47% to 57% of the mean size). Their spread doesn't show this error, and how it's shared among the steps is unknown.", "A random 162 steps were searched again on PET-MAD alone, about three times as hard and from another seed. In rev-vdW-DF2 its top was over 0.1 eV lower (about 14% of a typical barrier) in 24, and that much higher in 11. Only 10 of the lower ones were converged saddles that lead to the products, and those were at most 0.5 eV lower.", "As a test of the program alone, VASP made r²SCAN+rVV10 single points on the same structures for 1099 steps of smaller fragments without spin. Its barriers differed from our DFT code's by a mean 0.004 eV (0.6% of their mean size), and by at most 0.03."], "outcome": "The top is a saddle that was converged on DFT's forces, with a negative curvature along its mode. DFT relaxations from its two sides gave the structures before and after it. Those could stop at 0.05 eV/Å, so either may be a shelf and no true minimum.", "top_above_the_reactants_eV": {"rev-vdW-DF2": 1.34, "r²SCAN+rVV10": 1.24, "optB88-vdW": 1.3, "RPBE": 1.32, "range": "0.10 eV, 8% of their mean size (0.10 eV without RPBE)"}, "reaction_energy_eV": {"rev-vdW-DF2": 1.16, "r²SCAN+rVV10": 1.07, "optB88-vdW": 1.1, "RPBE": 1.0, "range": "0.16 eV, 15% of their mean size (0.09 eV without RPBE)", "signs": "agree"}, "rates": {"about": "By transition-state theory, at kT/h over the highest in free energy of the top and the two sides, with no tunnelling, diffusion or count of equivalent paths. Where two fragments meet, a constant is per site, and is to be multiplied by both coverages. The adsorbate's atoms vibrate harmonically on a rigid slab, with imaginary modes and those under 50 cm⁻¹ raised to that, which understates the entropy of what is loosely bound.", "°C": [200, 300, 400], "forward": {"rev-vdW-DF2_zero_point_change_to_the_top_eV": -0.01, "rev-vdW-DF2_prefactor_over_the_top_at_300_°C_per_s": "3.5e+12", "log10_rate_constant_per_s": {"rev-vdW-DF2": [-1.7, 0.8, 2.6], "r²SCAN+rVV10": [-0.5, 1.8, 3.4], "optB88-vdW": [-1.3, 1.2, 2.9], "RPBE": [-1.4, 1.0, 2.8], "range": [1.2, 1.0, 0.8], "range_without_RPBE": [1.2, 1.0, 0.8]}}, "backward": {"rev-vdW-DF2_zero_point_change_to_the_top_eV": 0.03, "rev-vdW-DF2_prefactor_over_the_top_at_300_°C_per_s": "1.2e+12", "log10_rate_constant_per_s": {"rev-vdW-DF2": [9.9, 10.3, 10.5], "r²SCAN+rVV10": [10.0, 10.3, 10.6], "optB88-vdW": [9.6, 10.0, 10.3], "RPBE": [8.4, 9.0, 9.5], "range": [1.6, 1.3, 1.1], "range_without_RPBE": [0.4, 0.3, 0.3]}}}, "in_rev-vdW-DF2": {"apart": {"Ti(NH2)Cl2*": "Ti to 1 N and 4 Ti; Cl to 1 Ti (×2); N to 1 Ti", "TiCl2*": "Ti to 1 N and 4 Ti; Cl to 1 Ti (×2)", "NH2*": "N to 1 Ti"}, "along_the_path": {"before": {"eV_against_the_top_on_the_structures_mesh": -1.36, "parting_Ti1–N4_Å": 2.01, "bonded": "Ti to 1 N and 4 Ti; Cl to 1 Ti (×2); N to 1 Ti"}, "top": {"eV_against_the_top_on_the_structures_mesh": 0.0, "parting_Ti1–N4_Å": 3.01, "bonded": "Ti to 1 N and 4 Ti; Cl to 1 Ti (×2); N to 2 Ti"}, "after": {"eV_against_the_top_on_the_structures_mesh": -0.1, "parting_Ti1–N4_Å": 3.59, "bonded": "Ti to 1 N and 4 Ti; Cl to 1 Ti (×2); N to 2 Ti"}}, "at_the_top": {"bonds_to_the_slab_Å": {"Ti1–N(s)": [1.91], "Ti1–Ti(s)": [2.79, 2.97, 3.0, 3.16], "Cl2–Ti(s)": [2.65], "Cl3–Ti(s)": [2.65], "N4–Ti(s)": [2.22, 2.39]}, "own_bonds_Å": {"Ti1–Cl2": 2.31, "Ti1–Cl3": 2.33, "N4–H5": 1.03, "N4–H6": 1.03}, "bader_charge_e": -0.61, "bader_charges_e": {"Ti1": 1.37, "Cl2": -0.69, "Cl3": -0.7, "N4": -1.23, "H5": 0.33, "H6": 0.31}, "work_function_eV": {"clean": 3.17, "with_it": 3.68}, "d_band_centre_of_the_bonded_atoms_when_clean_eV": 0.79, "moment_of_the_cell_μB": 0.95, "largest_move_of_a_slab_atom_Å": 0.2, "wavenumbers_cm-1": "131i 73 82 94 113 139 144 235 251 345 367 396 569 654 750 1480 3325 3425", "structure_Å": "Ti1 0.00 0.00 1.94; Cl2 -0.59 2.14 2.60; Cl3 0.19 -2.24 2.57; N4 2.99 -0.37 1.83; H5 2.64 -1.13 2.42; H6 3.48 0.30 2.44; Ti(s) -2.37 -0.43 -0.10; Ti(s) -0.63 2.15 -0.05; Ti(s) 1.98 0.40 0.01; Ti(s) 0.19 -2.17 -0.08; N(s) -0.20 0.00 0.04; Ti(s) 4.28 -1.20 0.00"}}, "run_times": ["a search for a fragment's poses with the learned potential PET-MAD (102 atoms): 321 s on 16 vCPUs (AMD EPYC).", "a search for a step's saddles with the learned potential PET-MAD (102 atoms): 928 s on 16 vCPUs (AMD EPYC).", "rev-vdW-DF2 search for a saddle and its ends in our DFT code, with the learned potential PET-MAD choosing the steps (102 atoms): 806 s on 16 vCPUs (AMD EPYC).", "rev-vdW-DF2 relaxation of a slab in our DFT code (96 atoms): 72 s on 16 vCPUs (Intel Xeon).", "rev-vdW-DF2 single point on a slab in our DFT code, with a search for lower electronic states, 2 runs (96 atoms): 50 to 317 s each on 16 vCPUs (AMD EPYC, Intel Xeon).", "r²SCAN+rVV10 single point on a slab in our DFT code, with a search for lower electronic states (96 atoms): 131 s on 16 vCPUs (AMD EPYC).", "optB88-vdW single point on a slab in our DFT code, with a search for lower electronic states (96 atoms): 105 s on 16 vCPUs (Intel Xeon).", "RPBE single point on a slab in our DFT code, with a search for lower electronic states (96 atoms): 47 s on 16 vCPUs (Intel Xeon).", "searches for saddles and their ends with a learned potential, and not DFT (102 atoms): 17 s on one shared H100.", "rev-vdW-DF2 single point on a slab in our DFT code, with a search for lower electronic states (102 atoms): 164 s on 32 vCPUs (AMD EPYC).", "r²SCAN+rVV10 single point on a slab in our DFT code, with a search for lower electronic states (102 atoms): 379 s on 32 vCPUs (AMD EPYC).", "optB88-vdW single point on a slab in our DFT code, with a search for lower electronic states (102 atoms): 345 s on 32 vCPUs (AMD EPYC).", "RPBE single point on a slab in our DFT code, with a search for lower electronic states (102 atoms): 502 s on 32 vCPUs (AMD EPYC).", "rev-vdW-DF2 force constants of an adsorbate by finite differences in our DFT code (102 atoms): 1,751 s on 16 vCPUs (Intel Xeon)."]}